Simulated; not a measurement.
{"material": "amorphous Ti₀.₇Ta₀.₃O₁.₅₆N₀.₃₉ on GaN", "family": "amorphous insulators on GaN and silicon carbide", "design": {"channel": "GaN", "host": "Ti", "guest": "Ta", "share": 0.3, "nitrogen": 0.2}, "what": "one cell of amorphous Ti₀.₇Ta₀.₃O₁.₅₆N₀.₃₉", "formula": "Ta11Ti26N15O57", "method": "Quenched from the melt with the learned potential PET-MAD, which also gave the vibrations, and relaxed with its cell in r²SCAN (our DFT code). The gap with vibrations is from one snapshot, so its difference from the gap at rest is noisy. A gap is at Γ. It passes over one filled level for every 20 anions, and up to as many empty ones that are spread over fewer than ten atoms. The number of empty levels that are passed over is 0 in r²SCAN, 0 in HSE06, and in dielectric-dependent PBE0 0 at rest and 1 in the snapshot. So those four gaps may not all end on the same level. With no empty level passed over in each, and the same filled ones, the gaps would be 2.78, 3.70, 3.90 and 3.50 eV. Our DFT code is version 0.2.0, and VASP is version 6.6.1, in our patched build r10. PET-MAD gives forces in two ways, as the gradient of its energy and by a quicker direct prediction, which needn't agree with it. This cell was quenched with the gradient, and the glasses in the method's own check against measurements with the direct forces. The optical permittivity is from r²SCAN in VASP.", "check_against_measurements": {"summary": "Barriers for holes were compared with 18 photoemission values from three groups, mostly of simple oxides on GaN. A change of insulator within one group's values was 0.63 eV off, against 1.03 eV for predicting no change, but among the metal oxides alone it was hardly better than predicting no change. Barriers for electrons failed the same check (1.6 eV off, no better than no change), and oxynitrides, the interface's own dipole and the other properties are unchecked.", "properties": {"barrier for holes": {"bar": "missed, with an error in a change of 0.63 eV, where 0.5 was allowed and predicting no change gives 1.03", "least_change_taken_as_resolved": "0.65 eV"}}, "failed": {"barrier for electrons": "an error in a change of 1.63 eV, against a bar of 0.50 and 1.60 for predicting no change"}}, "known_limit": "Against 12 measured cases on GaN and SiC, ten of this method's conduction edges were within about 0.8 eV, as often high as low. MgO's was about 3 eV too low, and that of an oxide of Al and Ti 1.5 eV too high. So a change in the barrier for electrons between insulators was no better than predicting none.", "caveats": ["By our own rule, a cell is partly crystallised if its cations' strongest Bragg peak is over half a perfect crystal's. Glassy ones have 0.15 to 0.4 of it, and some lie between.", "The hybrid's gaps of these glasses can miss those of real films by about 2 eV either way. Silica's is 9.9 eV against a measured 8.9 (Afanas'ev and Stesmans, 2000), and MgO's barriers on GaN are 2.3 eV for holes and 0.1 for electrons, against a measured 1.2 and 2.8 (Supardan and colleagues, 2019)."], "quench_ps": 14.4, "partly_crystallised": false, "density_g_cm3": 5.16, "optical_permittivity_zz": 5.491, "gap_ev": {"r2scan": 2.778, "hse06": 3.704, "dielectric_dependent_pbe0": 3.898, "dielectric_dependent_pbe0_with_vibrations": null}, "cations": {"Ta": {"anions_around": 5.909, "median_bond_angstrom": 2.003}, "Ti": {"anions_around": 5.423, "median_bond_angstrom": 1.944}}, "largest_force_left_ev_angstrom": 0.044, "structure_from_learned_potential": {"lattice_angstrom": [[11.208, 0.0, 0.0], [0.0, 11.208, 0.0], [0.0, 0.0, 11.208]], "sites_fractional": [["Ti", 0.7356, 0.4986, 0.055], ["Ta", 0.8174, 0.9901, 0.9541], ["Ti", 0.833, 0.2769, 0.8832], ["O", 0.9802, 0.3285, 0.8079], ["Ta", 0.9954, 0.4746, 0.4305], ["O", 0.0889, 0.628, 0.5296], ["Ta", 0.3866, 0.1518, 0.353], ["O", 0.3233, 0.3344, 0.8387], ["O", 0.4111, 0.7519, 0.3264], ["N", 0.8466, 0.7507, 0.4884], ["O", 0.0902, 0.2344, 0.1328], ["Ti", 0.6978, 0.3604, 0.3188], ["O", 0.7726, 0.4334, 0.7741], ["N", 0.2048, 0.8259, 0.7679], ["O", 0.4578, 0.8692, 0.6823], ["O", 0.6493, 0.3888, 0.1505], ["O", 0.409, 0.5637, 0.4493], ["O", 0.4287, 0.4997, 0.1494], ["Ta", 0.8792, 0.1628, 0.3856], ["Ti", 0.2421, 0.3028, 0.5339], ["Ta", 0.1613, 0.0005, 0.3473], ["Ti", 0.6727, 0.7791, 0.1556], ["N", 0.5384, 0.4164, 0.3474], ["O", 0.8384, 0.5875, 0.9386], ["O", 0.5794, 0.9208, 0.2158], ["N", 0.6883, 0.0636, 0.0515], ["O", 0.5916, 0.1166, 0.6307], ["Ta", 0.4859, 0.594, 0.2968], ["Ti", 0.7567, 0.8992, 0.4446], ["O", 0.0561, 0.4936, 0.9785], ["N", 0.1565, 0.911, 0.4898], ["O", 0.744, 0.28, 0.4654], ["N", 0.319, 0.2845, 0.2446], ["O", 0.0242, 0.7114, 0.0385], ["Ti", 0.7347, 0.0705, 0.6598], ["O", 0.7154, 0.6777, 0.7297], ["Ti", 0.1435, 0.9466, 0.6586], ["O", 0.0591, 0.8444, 0.2989], ["Ti", 0.3418, 0.1899, 0.9012], ["N", 0.6095, 0.534, 0.9515], ["Ti", 0.0071, 0.2136, 0.6746], ["Ti", 0.8459, 0.7799, 0.6688], ["O", 0.162, 0.2685, 0.663], ["O", 0.1256, 0.5159, 0.76], ["O", 0.1622, 0.4083, 0.4328], ["N", 0.9147, 0.1365, 0.9484], ["Ti", 0.1505, 0.3369, 0.2526], ["Ti", 0.441, 0.0274, 0.6416], ["O", 0.4545, 0.0965, 0.8247], ["O", 0.1918, 0.1191, 0.933], ["O", 0.7092, 0.0375, 0.8262], ["O", 0.2118, 0.1594, 0.4207], ["Ti", 0.8048, 0.654, 0.3397], ["O", 0.9698, 0.9385, 0.0425], ["O", 0.8021, 0.4803, 0.3558], ["O", 0.4068, 0.2656, 0.4907], ["O", 0.0084, 0.0844, 0.3168], ["O", 0.8274, 0.0524, 0.5147], ["O", 0.5356, 0.6893, 0.1326], ["N", 0.2899, 0.5632, 0.9489], ["O", 0.3368, 0.419, 0.6188], ["O", 0.7656, 0.6241, 0.161], ["Ti", 0.9723, 0.4925, 0.8501], ["O", 0.8452, 0.3785, 0.0026], ["O", 0.7449, 0.901, 0.6332], ["Ti", 0.7744, 0.3678, 0.6121], ["Ti", 0.6655, 0.0862, 0.2142], ["Ti", 0.112, 0.6866, 0.6941], ["N", 0.9076, 0.4481, 0.5704], ["O", 0.9858, 0.3385, 0.3235], ["O", 0.8211, 0.2182, 0.6959], ["O", 0.6108, 0.4502, 0.6154], ["O", 0.9805, 0.2175, 0.517], ["O", 0.7597, 0.8212, 0.0222], ["Ta", 0.2977, 0.4934, 0.7816], ["Ti", 0.0282, 0.7682, 0.4651], ["Ti", 0.0918, 0.8343, 0.1402], ["Ti", 0.8963, 0.7346, 0.9403], ["O", 0.9653, 0.6625, 0.7886], ["N", 0.5379, 0.1854, 0.2656], ["O", 0.2848, 0.0488, 0.6613], ["O", 0.6327, 0.6444, 0.3493], ["N", 0.0123, 0.8182, 0.6314], ["N", 0.4589, 0.5871, 0.7873], ["O", 0.166, 0.4791, 0.1885], ["O", 0.6045, 0.875, 0.4446], ["O", 0.6639, 0.2641, 0.8847], ["Ti", 0.5873, 0.1379, 0.9306], ["Ta", 0.0664, 0.1016, 0.0383], ["Ta", 0.6325, 0.5453, 0.7773], ["Ti", 0.4762, 0.4299, 0.509], ["N", 0.3301, 0.9977, 0.2922], ["O", 0.7821, 0.2241, 0.2488], ["O", 0.2169, 0.733, 0.1343], ["O", 0.0331, 0.061, 0.7102], ["N", 0.4554, 0.2254, 0.0207], ["O", 0.9744, 0.6225, 0.341], ["Ti", 0.1669, 0.5887, 0.0626], ["Ta", 0.3674, 0.7618, 0.7719], ["O", 0.8703, 0.8651, 0.8331], ["O", 0.1529, 0.9909, 0.1461], ["Ta", 0.468, 0.3259, 0.1667], ["O", 0.7745, 0.0234, 0.3199], ["Ti", 0.4566, 0.6142, 0.9864], ["Ti", 0.4683, 0.8976, 0.3425], ["O", 0.4448, 0.0276, 0.476], ["O", 0.4294, 0.7705, 0.9292], ["O", 0.7808, 0.8098, 0.2806], ["O", 0.2813, 0.6421, 0.6739]]}, "structure_after_r2scan": {"lattice_angstrom": [[11.027, -0.084, 0.013], [-0.084, 11.292, -0.257], [0.013, -0.257, 11.268]], "sites_fractional": [["Ti", 0.7325, 0.4973, 0.0537], ["Ta", 0.8135, 0.9874, 0.9516], ["Ti", 0.8382, 0.2712, 0.8877], ["O", 0.9831, 0.3272, 0.8082], ["Ta", 0.994, 0.4795, 0.4317], ["O", 0.0926, 0.6256, 0.5266], ["Ta", 0.3871, 0.1503, 0.354], ["O", 0.3269, 0.3379, 0.837], ["O", 0.4048, 0.7489, 0.3334], ["N", 0.8491, 0.7547, 0.4818], ["O", 0.0891, 0.2315, 0.1315], ["Ti", 0.7004, 0.3603, 0.3164], ["O", 0.7771, 0.4346, 0.7759], ["N", 0.2081, 0.826, 0.7672], ["O", 0.4617, 0.8688, 0.6749], ["O", 0.6495, 0.3887, 0.1512], ["O", 0.4107, 0.5642, 0.4585], ["O", 0.4237, 0.4929, 0.1676], ["Ta", 0.8774, 0.1647, 0.3845], ["Ti", 0.2391, 0.3037, 0.5328], ["Ta", 0.1591, 0.9977, 0.3487], ["Ti", 0.6708, 0.7801, 0.1552], ["N", 0.5414, 0.4154, 0.3528], ["O", 0.8331, 0.5906, 0.9354], ["O", 0.5763, 0.9182, 0.2169], ["N", 0.6809, 0.0595, 0.0494], ["O", 0.592, 0.118, 0.6323], ["Ta", 0.4816, 0.594, 0.3061], ["Ti", 0.7582, 0.9021, 0.4416], ["O", 0.0545, 0.4989, 0.9741], ["N", 0.1532, 0.9087, 0.489], ["O", 0.7456, 0.2836, 0.4619], ["N", 0.3151, 0.2787, 0.2505], ["O", 0.0208, 0.7115, 0.0402], ["Ti", 0.7361, 0.0714, 0.6608], ["O", 0.7178, 0.678, 0.728], ["Ti", 0.1424, 0.9436, 0.6592], ["O", 0.0558, 0.8444, 0.2967], ["Ti", 0.3401, 0.1932, 0.8949], ["N", 0.606, 0.535, 0.9521], ["Ti", 0.0101, 0.2106, 0.675], ["Ti", 0.8436, 0.7807, 0.6624], ["O", 0.1677, 0.2639, 0.6649], ["O", 0.1266, 0.5162, 0.7572], ["O", 0.1619, 0.4067, 0.433], ["N", 0.9155, 0.1334, 0.9502], ["Ti", 0.148, 0.3379, 0.2518], ["Ti", 0.4414, 0.0258, 0.6407], ["O", 0.4562, 0.0984, 0.8221], ["O", 0.1935, 0.1134, 0.9281], ["O", 0.7099, 0.0394, 0.8257], ["O", 0.2119, 0.1544, 0.4263], ["Ti", 0.8076, 0.6549, 0.3332], ["O", 0.9689, 0.9371, 0.0359], ["O", 0.8065, 0.4834, 0.3561], ["O", 0.4068, 0.268, 0.4905], ["O", 0.0094, 0.085, 0.3178], ["O", 0.8256, 0.0564, 0.5129], ["O", 0.5311, 0.6874, 0.1351], ["N", 0.2938, 0.5639, 0.9541], ["O", 0.337, 0.4199, 0.6205], ["O", 0.7669, 0.6249, 0.1599], ["Ti", 0.9674, 0.4935, 0.846], ["O", 0.8493, 0.3837, 0.0014], ["O", 0.7481, 0.9032, 0.6296], ["Ti", 0.7789, 0.3666, 0.6133], ["Ti", 0.6623, 0.0842, 0.2125], ["Ti", 0.1153, 0.6838, 0.6933], ["N", 0.9067, 0.4576, 0.5727], ["O", 0.9836, 0.3359, 0.3256], ["O", 0.8215, 0.219, 0.6978], ["O", 0.6141, 0.4471, 0.6205], ["O", 0.9787, 0.2228, 0.5201], ["O", 0.7573, 0.8213, 0.0223], ["Ta", 0.2992, 0.4929, 0.7823], ["Ti", 0.0332, 0.7656, 0.4635], ["Ti", 0.0917, 0.8343, 0.1384], ["Ti", 0.8966, 0.7364, 0.9361], ["O", 0.969, 0.662, 0.79], ["N", 0.5361, 0.1863, 0.2642], ["O", 0.2842, 0.0485, 0.664], ["O", 0.634, 0.6433, 0.3515], ["N", 0.0139, 0.813, 0.6329], ["N", 0.4611, 0.5891, 0.7865], ["O", 0.1622, 0.478, 0.188], ["O", 0.6028, 0.8776, 0.4443], ["O", 0.6665, 0.2644, 0.8915], ["Ti", 0.5855, 0.14, 0.9336], ["Ta", 0.0693, 0.096, 0.0366], ["Ta", 0.6377, 0.5464, 0.779], ["Ti", 0.4786, 0.431, 0.5109], ["N", 0.3288, 0.9937, 0.2917], ["O", 0.7816, 0.2202, 0.2463], ["O", 0.2176, 0.734, 0.1354], ["O", 0.0297, 0.0575, 0.7051], ["N", 0.4491, 0.2271, 0.0203], ["O", 0.9791, 0.6226, 0.3393], ["Ti", 0.1653, 0.5868, 0.0665], ["Ta", 0.3728, 0.7646, 0.7672], ["O", 0.8648, 0.8619, 0.8305], ["O", 0.152, 0.9911, 0.1474], ["Ta", 0.4649, 0.325, 0.1713], ["O", 0.7713, 0.025, 0.319], ["Ti", 0.4563, 0.6263, 0.9816], ["Ti", 0.4649, 0.8955, 0.3449], ["O", 0.444, 0.0308, 0.4752], ["O", 0.4352, 0.7791, 0.9242], ["O", 0.7797, 0.8111, 0.2802], ["O", 0.2839, 0.6397, 0.6749]]}, "notes_on_the_results": {"why_null": "Values of dielectric_dependent_pbe0_with_vibrations that aren't known to be sound are left out."}, "run_times": ["r²SCAN and HSE06 on the channel's crystal in our DFT code (4 atoms): 11 s on 16 vCPUs (Intel Xeon).", "melt and quench of the insulator on the channel with PET-MAD, 10 runs (286 atoms): 1,251 to 1,834 s each on 16 vCPUs (AMD EPYC).", "r²SCAN relaxation of the stack in our DFT code, 10 runs (376 atoms): 429 to 1,121 s each on 16 vCPUs (AMD EPYC).", "melt, quench and vibrations of the glass with PET-MAD, on its energy's gradient, 6 runs (109 atoms): 3,675 to 4,419 s each on 4 vCPUs (AMD EPYC).", "r²SCAN relaxation of the glass in our DFT code, 6 runs (109 atoms): 153 to 516 s each on 16 vCPUs (AMD EPYC, Intel Xeon).", "levels of the glass in our DFT code, once with HSE06 and twice with dielectric-dependent PBE0, 6 runs (109 atoms): 297 to 868 s each on 16 vCPUs (AMD EPYC, Intel Xeon)."]}